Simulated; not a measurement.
{"formula": "Ca2RhF8", "space_group": "C2/m", "property": "band gap", "method": {"name": "HSE06, without phonons or spin–orbit coupling", "program": "dft", "known_error": "In our one test on a magnet of a 4d or 5d metal HSE06's gap was about 2 eV wider than the measured one, and in 44 magnetic insulators of 3d metals it missed by 0.7 eV on average."}, "notes": ["The least direct gap is taken within one spin.", "An atomic sphere holds only a third to three quarters of a 4d or 5d ion's spin.", "Coordinates of k are in the reciprocal axes of the conventional cell.", "The remaining notes are on the crystal's structure and ground state.", "r²SCAN can choose the wrong magnetic order, or give one to a crystal that really has none."], "caution": "The crystal's structure or ground state is in some doubt; see the notes after the results.", "values": {"band_gap_eV": 2.23, "gap_type": "indirect", "valence_top_at": "zone-boundary point k = (0.5, 0.5, 0)", "conduction_bottom_at": "zone-boundary point k = (0.5, 0.5, −0.5)", "least_direct_gap_eV": 2.28, "least_direct_gap_at": "zone-boundary point k = (0.5, 0.5, −0.5)", "sizes_of_the_largest_moments_within_atomic_spheres_μB": {"Rh": 0.59}}, "structure": {"cell": {"a": 9.57, "b": 7.263, "c": 4.509, "beta": 109.64}, "sites": [["Ca", "4i", 0.3434, 0, 0.6417], ["Rh", "2a", 0, 0, 0], ["F", "4i", 0.1217, 0, 0.7508], ["F", "4i", 0.4092, 0, 0.1916], ["F", "8j", 0.1341, 0.1813, 0.2617]], "relaxed_in": "r²SCAN", "starting_structure": "a calculated one from the Alexandria database"}, "ground_state": {"method": "r²SCAN", "program": "dft", "energy_above_hull_meV_per_atom": 0, "band_gap_eV": 0.44, "magnetic_order": "ferromagnetic", "kind_of_order_is_decided_in_this_method": false}, "notes_on_the_results": {"notes": ["Both edges belong to the minority spin.", "The remaining notes are on the crystal's structure and ground state.", "The magnetic order is undecided, since the lowest states are too close to rank with confidence.", "A distortion to a lower symmetry strains the crystal by up to 0.7% and shifts atoms by up to 0.04 Å, which is averaged out in the structure that is given.", "The ground state leaves out spin–orbit coupling, which is strong on Rh, and can change or remove the moments, and with them the order and any gap."]}, "run_times": {"this_property": ["HSE06 single point with band energies (11 atoms, 60 k-points, bands at 7 k-points, spin-polarised): 62 s on 16 vCPUs (AMD EPYC)."]}}